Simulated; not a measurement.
{"formula": "AgGeBO4", "space_group": "I-4", "property": "elastic stiffness", "method": {"name": "r²SCAN, from the stresses under strains of about 1% with the atoms relaxed, at 0 K", "program": "dft", "known_error": "In our tests of r²SCAN on semiconductors and insulators without moments, the bulk modulus was typically 6% from the measured one (167 crystals), and the shear modulus 4%, mostly too high (57)."}, "notes": ["The constants are the independent ones, in Voigt's notation, with x along a and y in the plane of a and b.", "The first three moduli are a polycrystal's, as Hill's means of Reuss's and Voigt's bounds, and they give the sound speeds and the Debye temperature. The hydrostatic bulk modulus is a single crystal's, in the limit of zero pressure. The minimum conductivity is Cahill's estimate of what vibrations alone would carry in the same solid fully disordered, at high temperature, and isn't the crystal's.", "An elastically stable crystal can still have unstable vibrations.", "The remaining notes are on the crystal's structure and ground state.", "r²SCAN puts Cu's and Ag's filled d levels too high, so such a compound's gap is typically 0.8 to 1.5 eV too narrow, and can close."], "values": {"bulk_modulus_GPa": 126, "shear_modulus_GPa": 41.1, "young_modulus_GPa": 111, "poisson_ratio": 0.35, "elastically_stable": true, "elastic_constants_GPa": {"C11": 200, "C12": 81.1, "C13": 102, "C33": 162, "C44": 34.9, "C66": 49.5, "C16": -1.0}, "density_g_per_cm3": 5.08, "hydrostatic_bulk_modulus_GPa": 126, "bulk_modulus_bounds_GPa": [126, 126], "shear_modulus_bounds_GPa": [40.0, 42.3], "universal_anisotropy_index": 0.29, "bulk_over_shear_modulus": 3.06, "young_moduli_along_x_y_z_GPa": [133, 133, 87.3], "linear_compressibilities_along_x_y_z_per_TPa": [2.42, 2.42, 3.13], "longitudinal_sound_speed_km_per_s": 5.96, "transverse_sound_speed_km_per_s": 2.85, "mean_sound_speed_km_per_s": 3.2, "debye_temperature_K": 417, "minimum_lattice_thermal_conductivity_W_per_m_K": 1.2}, "structure": {"cell": {"a": 4.872, "c": 7.034}, "sites": [["Ag", "2a", 0, 0, 0], ["Ge", "2b", 0, 0, 0.5], ["B", "2c", 0, 0.5, 0.25], ["O", "8g", 0.1214, 0.2767, 0.3646]], "relaxed_in": "r²SCAN", "starting_structure": "a calculated one from the Open Quantum Materials Database"}, "ground_state": {"method": "r²SCAN", "program": "dft", "energy_above_hull_meV_per_atom": 47, "magnetic_order": "none"}, "run_times": {"this_property": ["r²SCAN relaxation in a fixed cell for the elastic constants, 3 runs (7 atoms, 6×6×6 k-mesh): from 9 s (1 step) to 24 s (5 steps) on 4 vCPUs (AMD EPYC), summing to 56 s.", "r²SCAN relaxation in a fixed cell for the elastic constants, 2 runs (7 atoms, 6×6×6 k-mesh, 5 steps): 13 to 17 s each on 16 vCPUs (AMD EPYC).", "Together these used 12 vCPU-minutes."]}}